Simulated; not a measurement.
{"formula": "LaTiNbIr2", "space_group": "I-4m2", "property": "surface energy and work function", "of": {"face": "(0 0 1)", "termination": "half a plane of La, with Ir at 1.34 Å beneath it as cut"}, "method": {"name": "r²SCAN on a slab", "program": "dft", "known_error": "In our r²SCAN tests, work functions were 0.2 eV too low on average and up to 0.7 (37 faces of 16 crystals), and five elements' mean surface energies within 21% of measurement; compounds' are untested."}, "notes": ["The surface stress is rough: in our test on one face of a metal, it went from 0.8 to 1.9 N/m with the mesh and the thickness.", "The cut leaves half of one plane on each side, and a face that ends in a whole plane can have very different values.", "The cut breaks 20.6 La–Ir (3.39 Å), 10.3 La–Nb (3.45 Å), 10.3 La–Ti (3.45 Å) and 5.1 Ir–Ir (2.67 Å) bonds per nm², for the two new faces together.", "The slab is bare and stoichiometric. A learned potential (PET-OMat) chose its cut and starting positions, from which r²SCAN relaxed it. A reconstruction may have been missed, and no other thickness was tried.", "The values leave out spin–orbit coupling."], "structure": {"cell": {"a": 4.409, "c": 10.61}, "sites": [["La", "2a", 0, 0, 0], ["Ti", "2c", 0, 0.5, 0.25], ["Nb", "2d", 0, 0.5, 0.75], ["Ir", "4e", 0, 0, 0.3742]], "relaxed_in": "r²SCAN", "starting_structure": "a calculated one from the Alexandria database", "slab": {"atoms": 30, "thickness_A": 15.9, "surface_cell": {"a": 6.24, "b": 6.24, "gamma": 90.0}}}, "values": {"surface_energy_J_per_m2": 1.65, "work_function_eV": 2.6, "tensile_surface_stress_averaged_over_directions_N_per_m": 1.2, "outer_atoms_move_out_from_slab_middle_A": {"La": -0.22}}, "ground_state": {"method": "r²SCAN", "program": "dft", "energy_above_hull_meV_per_atom": 0, "magnetic_order": "none"}, "notes_on_the_results": {"notes": ["Another cut of this face gives 1.59 J/m², as the mean of its two sides."]}, "run_times": {"this_property": ["The learned potential PET-OMat, first guess at the structure, which DFT may not use (5 atoms): 9 s on 4 vCPUs (AMD EPYC).", "The learned potential PET-OMat, screening and relaxations of candidate slabs, 3 runs (at most 112 atoms): from 34 s (1 face) to 3.1 min (13 faces) on 16 vCPUs (AMD EPYC), summing to 4.2 min.", "r²SCAN relaxation in a fixed cell, 5 runs (cell with vacuum): from 24 s (15 atoms, 81 k-points, 5 steps) to 2.9 min (40 atoms, 36 k-points, 6 steps) on 16 vCPUs (AMD EPYC), summing to 6.8 min.", "r²SCAN single point, 7 runs: from 31 s (10 atoms, 1,040 k-points) to 2.5 min (40 atoms, 65 k-points, cell with vacuum) on 16 vCPUs, summing to 8.6 min.", "r²SCAN single point, 3 runs (5 atoms): from 34 s (13×13×13 k-mesh) to 2.3 min (2,184 k-points) on 4 vCPUs (AMD EPYC), summing to 4.5 min.", "Together these used 5.6 vCPU-hours.", "These runs were for 5 cuts of its faces together."]}}